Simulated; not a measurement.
{"formula": "YRh2B2", "space_group": "Fddd", "property": "Bader charges", "method": {"name": "r²SCAN, with Bader's analysis of the density", "program": "our DFT code", "known_error": "In our tests on over 100 crystals, our DFT code's and VASP's mean charges of an element differed by 0.01 e in the median, and by about 0.3 e at most, in perchlorates, where our DFT code's match a calculation with all the electrons."}, "notes": ["A Bader charge is not an oxidation state: in a salt it's usually smaller, and in an alloy it also counts how the atoms share the space.", "Our own script averages the atoms' charges, and gives any maximum of the density on a bond between two like atoms of a non-metal or metalloid to those atoms.", "Electrons between the atoms, as in an electride, count as an atom's unless the density has a maximum there."], "caution": "The crystal's structure or ground state is in some doubt; see the notes after the results.", "structure": {"origin_choice": 2, "cell": {"a": 6.19, "b": 9.138, "c": 10.078}, "sites": [["Y", "8a", 0.125, 0.125, 0.125], ["Rh", "16g", 0.125, 0.125, 0.4915], ["B", "16f", 0.125, 0.4403, 0.125]], "relaxed_in": "r²SCAN", "starting_structure": "a calculated one from the Open Quantum Materials Database"}, "values": {"mean_charges_e": {"Y": 1.83, "Rh": -0.75, "B": -0.17}, "mean_basin_volumes_Å3": {"Y": 15.2, "Rh": 18.2, "B": 9.8}}, "ground_state": {"method": "r²SCAN", "program": "our DFT code", "energy_above_hull_meV_per_atom": 24, "magnetic_order": "none"}, "notes_on_the_results": {"notes": ["The remaining notes are on the crystal's structure and ground state.", "Learned potentials relaxed some other structures of this formula and put them higher, and DFT didn't calculate them, so one may still be lower."]}, "run_times": {"this_property": ["Our DFT code, r²SCAN single point with Bader charges (10 atoms, 9×9×9 k-mesh): 32 s on 4 vCPUs (AMD EPYC)."]}}